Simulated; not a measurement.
{"formula": "ScFe3C", "space_group": "Pm-3m", "property": "relaxed structure and formation energy", "method": {"name": "r²SCAN", "program": "dft", "known_error": "On magnetic metals in our tests, it missed measured formation enthalpies by 0.08 eV per atom and volumes by 2% on average. Its competing phases and elements may have used any of our builds. Put on one zero, their energies agreed within 0.13 meV per atom in nine of ten, but about one magnetic run in fifty ended in another state."}, "notes": ["A learned potential took the relaxation's first steps, and DFT finished it. No distortion of lower symmetry was looked for, except any that an order of spins or orbitals brings, so the crystal may be unstable against one.", "The hull is built from a list of measured and predicted phases of these elements, in the same method. Most of those were relaxed by a learned potential and then loosely by DFT, which in a few left the potential's cell as it was.", "In our tests the cohesive energies of 22 transition metals missed by 0.4 eV per atom on average, and a compound carries its elements' errors in proportion.", "The states at the Fermi level are averaged over about 0.1 eV.", "The formation energy is relative to hcp Sc (ferromagnetic in r²SCAN, unlike the real metal; the moments lower that metal by about 40 meV per Sc atom), ferromagnetic bcc Fe and graphite.", "Our list of phases has no other structure of this formula, so none was compared.", "r²SCAN puts the magnetic metals Cr, Fe and Co too low in energy beside many of their compounds, so one that has been made can seem unstable, most of all where that element is among its competing phases. In our tests, the formation energies of CoSb, Co₂P, Zr₂Co, HfCo₂, FeGe, FeSi and Cr₃Si lay about 0.1 to 0.2 eV per atom above measured ones, but those of Pt's alloys with Cr or Fe (CrPt₃, FePt, FePt₃ and Fe₃Pt) lay about as far below.", "A non-collinear magnetic order, of which none was calculated, may be lower.", "r²SCAN can give a metal moments that are too large, or that the real one lacks, and can choose the wrong order."], "caution": "Some of these results are doubtful; see the notes after them.", "structure": {"cell": {"a": 3.915}, "sites": [["Sc", "1a", 0, 0, 0], ["Fe", "3c", 0, 0.5, 0.5], ["C", "1b", 0.5, 0.5, 0.5]], "relaxed_in": "r²SCAN", "before_relaxation": {"source": "a calculated one from the Alexandria database", "space_group": "Pm-3m", "cell": {"a": 3.82}, "sites": [["Sc", "1a", 0, 0, 0], ["Fe", "3c", 0, 0.5, 0.5], ["C", "1b", 0.5, 0.5, 0.5]]}}, "values": {"formation_energy_eV_per_atom": 0.0, "energy_above_hull_meV_per_atom": 243, "cohesive_energy_eV_per_atom": 5.13, "band_gap_eV": 0.0, "states_at_fermi_level_per_eV_per_atom": 0.68, "unenhanced_sommerfeld_coefficient_mJ_per_K2_per_mol_of_atoms": 1.6, "density_g_per_cm3": 6.21, "volume_Å3_per_atom": 12.0, "magnetic_order": "antiferromagnetic", "kind_of_order_is_decided_in_this_method": false, "net_moment_μB_per_formula_unit": 0.0, "dimensions_of_bonding": 3, "is_polar": false, "nearest_neighbours_Å": {"Fe–C": 1.96, "Sc–Fe": 2.77}, "neighbours": {"Sc": "12 Fe at 2.77 Å [cuboctahedron]", "Fe": "2 C at 1.96 Å (180° apart), 4 Sc at 2.77 Å and 8 Fe at 2.77 Å", "C": "6 Fe at 1.96 Å [CFe₆ octahedron]"}, "shortest_distances_of_other_pairs_Å": {"Sc–Sc": 3.91}, "lowest_mixture_of_other_formulas": [{"formula": "Fe", "share_of_atoms": 0.571}, {"formula": "Sc3FeC4", "space_group": "Immm", "share_of_atoms": 0.229, "formation_energy_eV_per_atom": -0.499, "structure_is_from": "the Materials Project"}, {"formula": "Sc4C3", "space_group": "I-43d", "share_of_atoms": 0.2, "formation_energy_eV_per_atom": -0.641, "structure_is_from": "the Materials Project"}], "energy_above_that_mixture_meV_per_atom": 243}, "notes_on_the_results": {"notes": ["The relaxed crystal is itself among the listed phases, one built by analogy with a form of ScCo₃C.", "The magnetic order is undecided, since the lowest states are too close to rank with confidence.", "In its magnetic order, a distortion strains the crystal by up to 2.5%, which is averaged out in the structure that is given."]}, "run_times": {"relaxation_and_ground_state": ["The learned potential PET-OMat, first guess at the structure, which DFT may not use (5 atoms): 12 s on 4 vCPUs (AMD EPYC).", "r²SCAN single point, 2 runs (5 atoms, spin-polarised): 7 s (256 k-points) and 10 s (686 k-points, light settings) on 4 vCPUs (AMD EPYC).", "r²SCAN relaxation, 2 runs (5 atoms, 686 k-points, spin-polarised): 13 s (5 steps) and 17 s (10 steps) on 4 vCPUs (AMD EPYC).", "r²SCAN relaxation (10 atoms, 7×7×7 k-mesh, spin-polarised, 8 steps): 13 s on 16 vCPUs (AMD EPYC).", "r²SCAN single point, 11 runs: from 5 s (5 atoms, 686 k-points, light settings) to 17 s (5 atoms, 1,458 k-points, spin-polarised) on 4 vCPUs (AMD EPYC), summing to 2.0 min.", "r²SCAN single point, 2 runs (10 atoms, spin-polarised): 7 s (9×9×9 k-mesh) and 10 s (7×7×7 k-mesh, light settings) on 16 vCPUs (AMD EPYC).", "r²SCAN single point with band energies (10 atoms, 9×9×9 k-mesh, bands at 189 k-points, spin-polarised): 16 s on 16 vCPUs (AMD EPYC).", "Together these used 24 vCPU-minutes."]}}